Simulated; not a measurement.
{"guest": "F", "face": "Mo₃Si(110)", "about": "F in place of Mo, from the face inwards. That bears on whether it gathers at the face of a growing film of Mo3Si, or is buried in it. The face was cut from the crystal with a = 4.89 Å, with Si outermost.", "method": "Plane-wave PAW DFT in VASP 6.6.1, with its usual datasets at 450 eV. rev-vdW-DF2 made the structures, from the proposals of the learned potential PET-MAD. RPBE, BEEF-vdW and r²SCAN+rVV10 are single points on those, with all lengths scaled to each one's own lattice. The face is an ideal one, in a small cell with no other defect, and energies are electronic unless they say otherwise. The slab is Mo36Si16, 10.1 Å thick with its lowest 16 atoms held, in a cell of 0.68 nm² by 23.9 Å. Its k-mesh is 3×3 for structures and 4×4 shifted for energies, which are extrapolated from a Gaussian smearing of 0.2 eV, and have a dipole correction. The slab's runs have no spin, and each state was tested for a magnet from one start in rev-vdW-DF2. Against rev-vdW-DF2's, lengths are +0.8% in RPBE, +0.4% in BEEF-vdW, -0.2% in r²SCAN+rVV10. The guest is counted from HF less ½ H2, in the gas, and the atom that it replaces from solid Mo, which needn't be in equilibrium with this compound.", "search": "One Mo atom was replaced in each of 4 of its planes. At each site, PET-MAD relaxed 32 starts up to 1.5 Å off the site, and DFT the lowest one or two that stayed within 2.4 Å of it and left the other atoms on theirs. Any structure in which whole planes of the film had slid was set aside, even if lower, since these values are for the unfaulted film. The guest may be lower between the atoms, on top of the face, or where a neighbour has filled the site, none of which is sought here, and nor is any barrier.", "known_errors": ["Our check against measurements, mostly quoted ones, had only lone atoms in pure metals, with no halogen and only two on a lattice site. It added the interstitials' zero-point energies. For the deepest H's energy against the enthalpy of solution in the bulk, in 14 cases (H), rev-vdW-DF2 was off by a mean 0.11 eV (24% of their mean size), and by 21% in the changes between them, which met our mark. The first figure is 42% in RPBE, 52% in BEEF-vdW and 23% in r²SCAN+rVV10. For the face's state against the deepest, beside the enthalpy of segregation, in 15 cases (C, S, Si and H), rev-vdW-DF2 was off by a mean 0.29 eV (23% of their mean size), and by 56% in the changes between them, which missed our mark. The first figure is 25% in RPBE, 25% in BEEF-vdW and 30% in r²SCAN+rVV10. Those on a lattice site were off by 0.70 eV (50%) and 0.75 eV (79%), against measurements that we had marked beforehand as weak.", "In random samples, the differences between a case's states and tops moved by a mean 0.01 eV (1% of their mean size) and at most 0.10 eV, in 174 cases, with two more k-points each way in rev-vdW-DF2. Lone atoms' formation energies then moved by a mean 0.01 eV (1% of their mean size) and at most 0.14 eV, in 171 cases. The Bader charges' grid wasn't tested.", "Our DFT code, a second code with its own datasets, differed on the energies between states and tops by a mean 0.02 eV (1% of their mean size) and at most 0.14 eV, in 122 cases, and in r²SCAN+rVV10 by a mean 0.02 eV (1% of their mean size) and at most 0.15 eV, in 122 cases. It didn't repeat the formation energies.", "On lattice sites, a larger slab moved those differences in rev-vdW-DF2 by a mean 0.11 eV (13% of their mean size) and at most 0.53 eV, in 18 cases, and the formation energies by a mean 0.09 eV (5% of their mean size) and at most 0.59 eV, in 20 cases.", "Between the atoms, a larger slab moved those differences in rev-vdW-DF2 by a mean 0.08 eV (4% of their mean size) and at most 0.37 eV, in 9 cases, and the formation energies by a mean 0.05 eV (4% of their mean size) and at most 0.20 eV, in 9 cases.", "With three times the starts, on the same potential, 1 of 119 states and 1 of 15 tops were new or over 0.05 eV lower."], "sites": [{"site_under_the_outermost_atoms_Å": 0.6, "the_guest_lies": "beside or over the vacancy, rather than in it", "formation_energy_eV": {"rev-vdW-DF2": 1.47, "RPBE": 1.88, "BEEF-vdW": 1.63, "r²SCAN+rVV10": 1.63, "range": "0.41 eV, 25% of their mean size", "signs": "agree"}, "energy_over_that_at_4.1_Å_eV": {"rev-vdW-DF2": -1.76, "RPBE": -1.85, "BEEF-vdW": -1.83, "r²SCAN+rVV10": -1.86, "range": "0.10 eV, 5% of their mean size", "signs": "agree"}, "in_rev-vdW-DF2": {"move_off_the_site_Å": 1.7, "height_over_the_clean_face's_outermost_atoms_Å": -0.02, "nearest_neighbours_Å": {"Mo": [2.16, 2.16]}, "bader_charge_e": -0.71, "largest_move_of_a_film_atom_Å": 0.13, "it_and_its_neighbours_Å": "F 0.00 0.00 -0.02; Mo 1.46 0.47 -1.55; Mo 0.04 -1.53 -1.55"}}, {"site_under_the_outermost_atoms_Å": 1.5, "the_guest_lies": "beside or over the vacancy, rather than in it", "formation_energy_eV": {"rev-vdW-DF2": 2.02, "RPBE": 2.35, "BEEF-vdW": 2.1, "r²SCAN+rVV10": 2.17, "range": "0.33 eV, 15% of their mean size", "signs": "agree"}, "energy_over_that_at_4.1_Å_eV": {"rev-vdW-DF2": -1.21, "RPBE": -1.38, "BEEF-vdW": -1.36, "r²SCAN+rVV10": -1.31, "range": "0.17 eV, 13% of their mean size", "signs": "agree"}, "in_rev-vdW-DF2": {"move_off_the_site_Å": 1.93, "height_over_the_clean_face's_outermost_atoms_Å": 0.06, "nearest_neighbours_Å": {"Mo": [2.12, 2.24], "Si": [2.44]}, "bader_charge_e": -0.75, "largest_move_of_a_film_atom_Å": 0.2, "it_and_its_neighbours_Å": "F 0.00 0.00 0.06; Mo 0.40 1.30 -1.56; Mo 1.90 -1.00 -0.59; Si -1.86 1.57 0.02"}}, {"site_under_the_outermost_atoms_Å": 2.4, "the_guest_lies": "in the site", "formation_energy_eV": {"rev-vdW-DF2": 3.06, "RPBE": 3.55, "BEEF-vdW": 3.3, "r²SCAN+rVV10": 3.26, "range": "0.49 eV, 15% of their mean size", "signs": "agree"}, "energy_over_that_at_4.1_Å_eV": {"rev-vdW-DF2": -0.17, "RPBE": -0.18, "BEEF-vdW": -0.16, "r²SCAN+rVV10": -0.23, "range": "0.07 eV, 38% of their mean size", "signs": "agree"}, "in_rev-vdW-DF2": {"move_off_the_site_Å": 0.27, "height_over_the_clean_face's_outermost_atoms_Å": -2.12, "nearest_neighbours_Å": {"Si": [1.85], "Mo": [2.18]}, "bader_charge_e": -0.88, "largest_move_of_a_film_atom_Å": 0.46, "it_and_its_neighbours_Å": "F 0.00 0.00 -2.12; Si -0.66 0.47 -0.46; Mo 1.44 -1.02 -0.84"}}, {"site_under_the_outermost_atoms_Å": 4.1, "the_guest_lies": "in the site", "formation_energy_eV": {"rev-vdW-DF2": 3.23, "RPBE": 3.73, "BEEF-vdW": 3.46, "r²SCAN+rVV10": 3.49, "range": "0.50 eV, 14% of their mean size", "signs": "agree"}, "in_rev-vdW-DF2": {"move_off_the_site_Å": 0.09, "height_over_the_clean_face's_outermost_atoms_Å": -4.12, "nearest_neighbours_Å": {"Mo": [2.16, 2.21]}, "bader_charge_e": -0.8, "largest_move_of_a_film_atom_Å": 0.38, "it_and_its_neighbours_Å": "F 0.00 0.00 -4.12; Mo -1.23 0.87 -5.66; Mo 1.33 -0.94 -2.63"}}], "doubts": ["Some of these results are doubtful; see the notes after them."], "notes_on_the_results": {"doubts": ["The state at 0.6 Å isn't the lowest that was found. A structure with the guest over 2.4 Å from the site lies 0.98 eV lower, in rev-vdW-DF2 on the structures' mesh, and such structures weren't sought for themselves.", "The state at 1.5 Å isn't the lowest that was found. A structure with the guest over 2.4 Å from the site lies 0.59 eV lower, in rev-vdW-DF2 on the structures' mesh, and such structures weren't sought for themselves."]}, "run_times": ["rev-vdW-DF2 single points on a crystal at several volumes in VASP, 2 runs (1 to 8 atoms): 353 to 710 s each on 16 vCPUs (AMD EPYC).", "RPBE single points on a crystal at several volumes in VASP, 2 runs (1 to 8 atoms): 25 to 120 s each on 16 vCPUs (AMD EPYC).", "BEEF-vdW single points on a crystal at several volumes in VASP, 2 runs (1 to 8 atoms): 420 to 517 s each on 16 vCPUs (AMD EPYC, Intel Xeon).", "r²SCAN+rVV10 single points on a crystal at several volumes in VASP, 2 runs (1 to 8 atoms): 94 to 455 s each on 16 vCPUs (AMD EPYC).", "a search with the learned potential PET-MAD, 5 runs (52 atoms): 41 to 82 s each on 16 vCPUs (AMD EPYC, Intel Xeon).", "rev-vdW-DF2 relaxation of a slab in VASP, with the learned potential PET-MAD choosing the steps, 10 runs (52 atoms): 652 to 1,379 s each on 16 vCPUs (AMD EPYC, Intel Xeon).", "rev-vdW-DF2 single point on a slab in VASP, with Bader's charges by critic2, 6 runs (52 atoms): 536 to 861 s each on 16 vCPUs (AMD EPYC, Intel Xeon).", "RPBE, BEEF-vdW and r²SCAN+rVV10 single points on a slab in VASP, 5 runs (52 atoms): 2,524 to 3,465 s each on 16 vCPUs (AMD EPYC, Intel Xeon).", "rev-vdW-DF2 test for spin in VASP, 5 runs (52 atoms): 1,137 to 1,916 s each on 16 vCPUs (AMD EPYC, Intel Xeon).", "rev-vdW-DF2 relaxation of a molecule, and its single points in four functionals, in VASP, 2 runs (2 atoms): 132 to 278 s each on 16 vCPUs (AMD EPYC, Intel Xeon)."]}